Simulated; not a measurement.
{"material": "amorphous SiO₂/largely crystalline HfO₂ with an oxide layer of 50% Sn and 50% W, at 10.9×10¹⁴ cations/cm²", "family": "thinner and thicker dipole layers between amorphous silica and largely crystalline hafnia", "design": {"dopant": "W", "codopant": "Sn", "share": 50, "cations": 12}, "added_cations_1e14_per_cm2": {"Sn": 5.44, "W": 5.44}, "method": "Learned potentials made this structure. NEP89 quenched the two films, and PET-MAD relaxed them, and then, with every mass set to 25 u, melted the middle of the stack at 5000 K, held it at 3200 K for 4.5 ps, cooled it to 1400 K in 9 ps and then to 100 K, and relaxed it. r²SCAN at 500 eV (PAW, Γ point, dipole correction) then relaxed it for up to 12 steps, towards 0.12 eV/Å. Atoms tagged 0 stayed where the potentials put them, and those tagged 2 moved as one body. The undoped stacks' and crystalline oxides' values were calculated beforehand in the DFT code, with the same PAW files. A threshold shift is the vacuum step of a blank, which is the same stack with a layer of HfO₂, less this stack's. The blank's layer has as many cations as this one. What HSE06 adds to the blank is taken from a blank with eight. No cell was tested for whether bonds still join the silica to the hafnia.", "check_against_measurements": "At this dose the method failed its check. With La, Al and Y, mean shifts from the blank were 0.37 V off, where predicting no shift gives 0.29, though the three came out in the measured order. From the stack with no layer, which wasn't the check's zero, they were 0.20 V off. The measured values were interpolated or scaled from other doses, and the other elements and quantities are unchecked at this one. No measured shift was compared for Sn. No measured shift was compared for W.", "limits": "There is no silicon channel, gate metal or fixed charge, and the layer was put at the interface by hand. The potentials have no explicit long-range electrostatics. PET-MAD's energies favour large dipoles more than r²SCAN's do, so it probably exaggerates differences between layers. The slab's free faces can set its gap. The melt's height is fixed by an assumed volume for each oxide, which the added thickness mostly repeats.", "note": "This is one small glass. Its step scatters from glass to glass by 0.6 to 1.2 V, depending on the layer, so only the mean of many is a prediction. A state's shares are as the DFT code divides it among the atoms, and another division would give other shares.", "zero_of_the_shifts": "The blank only adds HfO₂ to HfO₂, which should shift nothing, yet its vacuum step lies 0.41 ± 0.05 V from that of the stack with no layer, for an unknown cause. So the zero of these shifts is unsure by about that much, and those from the blank were mostly more negative than the measured ones.", "threshold_shift_of_all_cells_V": {"mean": -0.424, "standard_error": 0.084, "cells": 115, "mean_from_the_stack_with_no_layer": -0.031}, "r2SCAN": {"vacuum_step_hafnia_less_silica_eV": -1.382, "slab_gap_eV": 2.364, "highest_filled_state_shares": {"O": 0.95, "Si": 0.0, "Hf": 0.05, "W": 0.0, "Sn": 0.0}, "lowest_empty_state_shares": {"O": 0.51, "Si": 0.0, "Hf": 0.07, "W": 0.04, "Sn": 0.38}, "threshold_shift_V": 0.352, "largest_force_left_eV_per_angstrom": 0.965, "dopants": {"Sn": {"effective_coordination_number": 4.48, "oxygen_bond_angstrom": 1.993, "share_of_its_oxygens_on_Si": 0.32, "share_of_its_oxygens_on_Hf": 0.32}, "W": {"effective_coordination_number": 4.45, "oxygen_bond_angstrom": 1.822, "share_of_its_oxygens_on_Si": 0.11, "share_of_its_oxygens_on_Hf": 0.37}}, "Si_O_Si_bridges": 42, "oxygens_on_one_Si": 12, "O_O_bonds": 0}, "structure_from_the_learned_potentials": {"cell_angstrom": [10.5, 10.5, 32.0], "elements": "O Si O Si O O Si Si O Si O Si O O O O Si O O O O Si Si O O O Si O O O O O Si O O O O Si O O O O Si O O Si Si Si O O O Si O O Si O O O O O O Si Si O O O O O Si Si Si Si O Hf O O Hf O O O Hf Hf O O O Hf O Hf O Hf O O Hf O O O O Hf O O O O O Hf Hf O O Hf Hf O O Hf Hf O Hf O O Hf O O O O O O O O Hf O Hf O Hf O O O O O O Hf O O O Hf Hf Hf O O O O O W Sn O Sn O O O O W Sn O O O O O O O O W W O O Sn O W O O O O O Sn O Sn O W O O", "tags": "001110000111110001010111100110010101011101101011111100110110000000000011112222222112121111212222121111112121222222222121111222211122121211112111111111111111111111111111111111111111111111", "positions_angstrom": [[10.264, 2.8, 5.527], [2.263, 7.018, 7.072], [0.811, 4.598, 11.069], [8.337, 9.58, 11.121], [0.507, 8.136, 16.041], [3.798, 2.827, 8.316], [10.419, 5.594, 7.567], [8.931, 3.667, 6.036], [3.517, 6.931, 6.068], [5.166, 7.831, 14.408], [5.357, 1.845, 10.02], [3.786, 2.203, 9.778], [8.949, 4.514, 12.105], [5.162, 10.143, 11.196], [2.628, 7.058, 8.652], [5.298, 7.05, 7.892], [6.586, 6.3, 8.484], [7.407, 8.417, 11.726], [7.691, 7.498, 8.55], [9.198, 6.418, 10.571], [1.378, 5.684, 6.888], [10.489, 0.688, 12.354], [6.722, 2.168, 13.665], [9.02, 2.662, 10.046], [0.759, 0.403, 10.993], [4.754, 1.205, 6.375], [3.985, 2.627, 6.712], [7.492, 0.202, 10.304], [10.043, 2.22, 12.41], [5.816, 10.239, 8.346], [1.142, 0.468, 6.157], [5.723, 6.724, 13.341], [9.658, 3.0, 8.597], [2.867, 2.614, 15.685], [2.437, 2.69, 6.164], [2.913, 6.07, 11.098], [10.167, 6.987, 8.344], [10.081, 5.547, 11.6], [3.198, 3.359, 10.748], [4.661, 9.097, 13.543], [7.506, 3.908, 5.25], [2.236, 8.757, 10.582], [5.933, 0.325, 9.911], [3.308, 9.922, 7.467], [1.467, 2.701, 18.496], [5.055, 7.336, 6.305], [1.775, 10.202, 9.988], [9.094, 7.496, 9.389], [6.416, 5.748, 10.021], [7.427, 2.494, 12.24], [9.351, 8.949, 10.015], [2.377, 4.576, 11.454], [1.452, 8.335, 6.563], [1.031, 9.946, 8.564], [3.073, 7.418, 10.167], [2.963, 0.813, 9.831], [5.306, 8.948, 6.081], [2.577, 4.253, 13.05], [4.608, 7.807, 10.37], [5.923, 6.235, 5.44], [10.247, 4.506, 8.749], [1.723, 9.815, 7.142], [6.281, 4.722, 6.011], [6.855, 5.044, 7.5], [4.933, 3.802, 6.083], [8.547, 2.899, 7.419], [9.44, 5.187, 6.346], [0.447, 2.175, 8.012], [0.943, 2.064, 6.442], [4.836, 10.209, 7.04], [4.893, 10.492, 12.758], [8.84, 2.975, 11.648], [8.599, 1.829, 17.905], [9.687, 3.791, 22.25], [0.582, 6.295, 26.687], [0.577, 8.736, 26.749], [9.332, 2.348, 26.326], [2.328, 6.344, 24.728], [4.077, 6.294, 26.685], [2.329, 1.096, 24.744], [2.328, 7.59, 26.317], [3.84, 10.321, 19.686], [5.413, 2.154, 16.849], [9.328, 9.069, 24.935], [4.225, 7.53, 22.748], [5.831, 2.348, 26.326], [4.053, 10.494, 23.157], [5.352, 9.102, 22.244], [8.519, 3.138, 20.43], [2.138, 1.196, 22.672], [5.826, 6.348, 24.728], [2.296, 0.134, 20.926], [0.581, 4.931, 25.21], [2.329, 3.814, 24.929], [7.58, 8.737, 26.75], [0.579, 3.493, 26.745], [8.186, 2.218, 22.703], [9.329, 7.592, 26.319], [3.894, 3.627, 18.766], [6.942, 7.846, 19.1], [7.269, 10.314, 22.994], [7.517, 4.934, 23.016], [0.109, 10.486, 18.61], [0.602, 9.464, 20.36], [4.079, 10.183, 25.226], [0.653, 5.145, 22.98], [9.332, 6.344, 24.731], [2.283, 3.706, 20.114], [7.58, 10.184, 25.229], [5.831, 3.819, 24.931], [7.58, 1.051, 26.703], [2.33, 2.346, 26.327], [0.579, 10.183, 25.227], [9.333, 3.814, 24.927], [7.582, 4.931, 25.208], [0.582, 1.049, 26.703], [4.077, 8.735, 26.747], [9.359, 0.504, 22.6], [4.08, 1.049, 26.702], [0.68, 10.237, 23.107], [4.031, 5.051, 23.125], [4.555, 8.563, 20.406], [9.373, 9.05, 21.564], [5.83, 9.073, 24.939], [7.583, 3.493, 26.741], [5.83, 1.1, 24.744], [5.828, 7.591, 26.317], [6.169, 0.65, 13.491], [10.143, 2.096, 19.125], [3.392, 1.026, 18.119], [4.079, 4.93, 25.21], [2.328, 9.069, 24.936], [10.109, 0.874, 20.786], [9.33, 1.095, 24.745], [5.419, 0.379, 21.033], [7.577, 6.296, 26.681], [7.302, 4.69, 16.104], [3.126, 7.28, 19.691], [0.322, 2.276, 22.873], [7.785, 9.547, 17.248], [4.078, 3.492, 26.743], [9.754, 9.082, 17.419], [2.394, 6.311, 22.618], [5.806, 5.969, 22.632], [2.84, 5.529, 20.765], [6.166, 8.157, 15.672], [10.271, 10.478, 15.993], [1.771, 7.754, 21.247], [6.845, 7.71, 22.025], [1.202, 9.84, 15.047], [6.039, 7.071, 11.436], [1.996, 5.638, 15.603], [6.275, 1.58, 22.533], [8.643, 7.127, 17.107], [4.662, 7.224, 17.726], [9.646, 4.388, 17.606], [9.904, 8.089, 19.264], [3.457, 6.113, 16.641], [0.863, 6.776, 14.468], [3.875, 7.234, 15.184], [2.935, 2.621, 21.569], [5.26, 9.842, 18.063], [2.369, 8.976, 19.012], [5.462, 3.182, 13.897], [9.798, 5.592, 14.973], [1.66, 8.474, 13.858], [6.75, 3.927, 18.553], [6.302, 8.543, 17.559], [3.737, 2.562, 17.33], [8.45, 5.617, 20.508], [5.812, 5.599, 20.632], [3.566, 2.757, 13.821], [0.343, 3.678, 20.574], [8.871, 5.477, 16.493], [2.647, 10.268, 15.833], [4.329, 4.619, 16.496], [2.408, 6.121, 18.148], [0.965, 0.536, 13.633], [7.714, 2.209, 14.937], [8.353, 7.609, 20.6], [0.226, 6.554, 12.647], [7.335, 2.749, 16.8], [5.958, 3.125, 21.294], [7.05, 4.25, 20.253], [9.18, 10.225, 12.351], [3.631, 1.024, 12.896]]}, "structure_after_r2SCAN": {"cell_angstrom": [10.5, 10.5, 32.0], "elements": "O Si O Si O O Si Si O Si O Si O O O O Si O O O O Si Si O O O Si O O O O O Si O O O O Si O O O O Si O O Si Si Si O O O Si O O Si O O O O O O Si Si O O O O O Si Si Si Si O Hf O O Hf O O O Hf Hf O O O Hf O Hf O Hf O O Hf O O O O Hf O O O O O Hf Hf O O Hf Hf O O Hf Hf O Hf O O Hf O O O O O O O O Hf O Hf O Hf O O O O O O Hf O O O Hf Hf Hf O O O O O W Sn O Sn O O O O W Sn O O O O O O O O W W O O Sn O W O O O O O Sn O Sn O W O O", "tags": "001110000111110001010111100110010101011101101011111100110110000000000011112222222112121111212222121111112121222222222121111222211122121211112111111111111111111111111111111111111111111111", "positions_angstrom": [[10.264, 2.8, 5.527], [2.263, 7.018, 7.072], [0.719, 4.55, 11.14], [8.281, 9.556, 11.103], [0.287, 7.9, 15.999], [3.798, 2.827, 8.316], [10.419, 5.594, 7.567], [8.931, 3.667, 6.036], [3.517, 6.931, 6.068], [5.046, 7.776, 14.266], [5.315, 1.84, 10.049], [3.751, 2.216, 9.783], [8.784, 4.43, 12.033], [5.025, 10.074, 11.069], [2.628, 7.058, 8.652], [5.298, 7.05, 7.892], [6.586, 6.3, 8.484], [7.346, 8.388, 11.67], [7.691, 7.498, 8.55], [9.188, 6.406, 10.574], [1.378, 5.684, 6.888], [10.425, 0.626, 12.358], [6.583, 1.95, 13.583], [9.024, 2.603, 10.034], [0.714, 0.372, 11.004], [4.754, 1.205, 6.375], [3.985, 2.627, 6.712], [7.433, 0.191, 10.322], [9.987, 2.164, 12.434], [5.816, 10.239, 8.346], [1.142, 0.468, 6.157], [5.768, 6.664, 13.299], [9.658, 3.0, 8.597], [2.605, 2.299, 15.598], [2.437, 2.69, 6.164], [2.772, 6.07, 11.129], [10.167, 6.987, 8.344], [9.956, 5.469, 11.637], [3.145, 3.381, 10.732], [4.412, 8.927, 13.322], [7.506, 3.908, 5.25], [2.238, 8.768, 10.587], [5.883, 0.318, 9.899], [3.308, 9.922, 7.467], [1.262, 2.342, 18.356], [5.055, 7.336, 6.305], [1.75, 10.206, 9.994], [9.09, 7.485, 9.392], [6.435, 5.696, 9.995], [7.374, 2.324, 12.22], [9.323, 8.942, 10.013], [2.297, 4.555, 11.477], [1.452, 8.335, 6.563], [1.031, 9.946, 8.564], [3.029, 7.395, 10.182], [2.9, 0.847, 9.824], [5.306, 8.948, 6.081], [2.52, 4.187, 13.063], [4.582, 7.696, 10.38], [5.923, 6.235, 5.44], [10.247, 4.506, 8.749], [1.723, 9.815, 7.142], [6.281, 4.722, 6.011], [6.855, 5.044, 7.5], [4.933, 3.802, 6.083], [8.547, 2.899, 7.419], [9.44, 5.187, 6.346], [0.447, 2.175, 8.012], [0.943, 2.064, 6.442], [4.836, 10.209, 7.04], [4.703, 10.361, 12.628], [8.768, 2.872, 11.634], [8.607, 1.836, 17.695], [9.399, 3.19, 22.188], [0.2, 5.737, 26.606], [0.195, 8.179, 26.668], [8.95, 1.791, 26.245], [1.946, 5.786, 24.648], [3.696, 5.736, 26.605], [1.947, 0.539, 24.664], [1.946, 7.032, 26.237], [3.535, 9.836, 19.56], [5.141, 1.691, 16.788], [8.946, 8.511, 24.855], [3.827, 7.004, 22.54], [5.449, 1.791, 26.246], [3.638, 9.898, 23.072], [5.019, 8.604, 22.161], [8.229, 2.759, 20.418], [1.838, 0.637, 22.596], [5.444, 5.79, 24.647], [1.964, -0.304, 20.797], [0.199, 4.374, 25.13], [1.947, 3.257, 24.848], [7.198, 8.179, 26.67], [0.198, 2.936, 26.664], [7.865, 1.678, 22.619], [8.947, 7.035, 26.238], [3.652, 3.272, 18.655], [6.716, 7.69, 19.023], [6.905, 9.789, 22.906], [7.112, 4.404, 22.912], [-0.039, 10.136, 18.535], [0.28, 8.992, 20.316], [3.697, 9.626, 25.146], [0.288, 4.584, 22.923], [8.95, 5.787, 24.651], [2.085, 3.18, 20.074], [7.198, 9.627, 25.148], [5.449, 3.262, 24.851], [7.199, 0.494, 26.623], [1.948, 1.789, 26.246], [0.197, 9.626, 25.147], [8.951, 3.257, 24.846], [7.201, 4.373, 25.127], [0.201, 0.492, 26.622], [3.695, 8.177, 26.666], [9.015, -0.062, 22.522], [3.699, 0.491, 26.621], [0.346, 9.685, 23.005], [3.642, 4.546, 23.045], [4.3, 8.094, 20.296], [9.037, 8.518, 21.522], [5.448, 8.515, 24.858], [7.201, 2.936, 26.661], [5.448, 0.543, 24.664], [5.447, 7.033, 26.237], [6.006, 0.454, 13.366], [9.998, 1.631, 19.046], [3.123, 0.663, 18.118], [3.697, 4.373, 25.129], [1.946, 8.512, 24.855], [9.706, 0.352, 20.701], [8.948, 0.538, 24.665], [5.083, -0.113, 20.97], [7.196, 5.739, 26.601], [7.246, 4.326, 16.172], [2.813, 6.85, 19.85], [0.0, 1.697, 22.812], [7.57, 9.541, 17.272], [3.697, 2.934, 26.662], [9.487, 8.868, 17.318], [1.989, 5.772, 22.586], [5.436, 5.46, 22.539], [2.387, 5.022, 20.71], [5.982, 8.38, 15.443], [10.092, 10.233, 15.914], [1.341, 7.28, 21.252], [6.49, 7.198, 21.944], [1.054, 9.605, 15.007], [6.041, 6.986, 11.411], [2.02, 5.426, 15.63], [5.967, 1.089, 22.417], [8.144, 7.114, 16.792], [5.204, 6.618, 17.164], [9.474, 4.818, 17.87], [9.563, 7.774, 19.127], [3.661, 5.765, 16.468], [0.793, 6.508, 14.568], [3.853, 6.968, 15.01], [2.688, 2.096, 21.555], [4.87, 9.325, 17.917], [2.065, 8.471, 19.001], [5.338, 2.993, 13.793], [9.755, 5.304, 15.126], [1.566, 8.218, 13.899], [6.422, 3.417, 18.505], [6.199, 8.308, 17.362], [3.457, 2.169, 17.26], [8.029, 5.244, 20.329], [5.402, 5.09, 20.542], [3.432, 2.625, 13.812], [0.138, 3.059, 20.531], [8.635, 5.399, 16.52], [2.476, 10.004, 15.855], [4.258, 4.132, 16.267], [2.823, 5.902, 18.072], [0.881, 0.359, 13.633], [7.509, 1.914, 14.895], [7.991, 7.209, 20.471], [-0.02, 6.419, 12.8], [7.044, 2.395, 16.735], [5.64, 2.629, 21.215], [6.731, 3.809, 20.192], [9.116, 10.174, 12.346], [3.477, 0.93, 12.809]]}, "run_times": ["melt and quench of 2 cells with the learned potential PET-MAD, 64 runs (186 atoms): 2,515 to 9,291 s each on 4 vCPUs (AMD EPYC, Intel Xeon).", "r²SCAN relaxation, 127 runs (186 atoms): 167 to 864 s each on 16 vCPUs (AMD EPYC, Intel Xeon).", "HSE06 single point, 4 runs (186 atoms): 613 to 890 s each on 16 vCPUs (AMD EPYC)."]}